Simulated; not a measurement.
{"formula": "ZrTa2Se6", "space_group": "C2/m", "property": "plasma frequency and Fermi velocity", "method": {"name": "r²SCAN+rVV10", "program": "The DFT code and BoltzTraP2 26.3.1", "known_error": "In our tests on 28 metals, its plasma frequencies missed the measured ones by 13% in the median and were mostly too high, most of all in the magnets Fe and FeSn, at 1.7 and 2.6 times the measured."}, "notes": ["BoltzTraP2 interpolated the bands from 702 irreducible k-points. The sums over the Fermi surface are at 300 K, without spin–orbit coupling. The plasma frequency is Drude's, unscreened. All electrons are taken to have one mean free path λ, which isn't calculated. Correlations that make electrons heavier are left out."], "structure": {"cell": {"a": 13.99, "b": 3.573, "c": 8.804, "beta": 108.79}, "sites": [["Zr", "2a", 0, 0, 0], ["Ta", "4i", 0.33, 0, 0.6612], ["Se", "4i", 0.0305, 0, 0.3168], ["Se", "4i", 0.3088, 0, 0.3584], ["Se", "4i", 0.3534, 0, 0.9674]], "relaxed_in": "r²SCAN+rVV10", "starting_structure": "a calculated one, made by putting other elements into a structure from the Materials Project or the Crystallography Open Database and relaxing it with the learned potential PET-OMat"}, "values": {"plasma_frequency_eV": 3.62, "rms_fermi_velocity_1e5_m_per_s": 5.03, "resistivity_times_mean_free_path_1e-16_ohm_m2": 19.5, "lowest_plasma_frequency_eV": 1.27, "highest_plasma_frequency_eV": 4.56, "resistivity_times_mean_free_path_along_best_axis_1e-16_ohm_m2": 12.4, "resistivity_times_mean_free_path_along_worst_axis_1e-16_ohm_m2": 149}, "ground_state": {"method": "r²SCAN+rVV10", "program": "dft", "energy_above_hull_meV_per_atom": 41, "magnetic_order": "none"}, "notes_on_the_results": {"notes": ["The plasma frequency is 4.56 eV along b, 4.10 at 26° from the normal to the ab plane and 1.27 along [10−1], with a root mean square of 3.62. On their own k-mesh, these sums have 0.46 states per eV and atom at the Fermi level.", "The resistivity times λ is 12.4 × 10⁻¹⁶ Ω m² along b, 15.0 at 27° from the normal to the ab plane and 149 along [10−1], with a harmonic mean of 19.5."]}, "run_times": {"this_property": ["r²SCAN+rVV10 single point with band energies, 5 runs (9 atoms, 225 k-points): from 13 s (bands at 124 k-points) to 20 s (bands at 702 k-points) on 16 vCPUs (AMD EPYC), summing to 76 s.", "BoltzTraP2, band interpolation and Boltzmann transport, 3 runs (9 atoms, 6 bands): from 2 s (124 irreducible k-points) to 4 s (702 irreducible k-points) on 4 vCPUs (AMD EPYC), summing to 9 s.", "Together these used 21 vCPU-minutes."]}}